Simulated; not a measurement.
{"series": "on bare Ge(100), with buckled dimers (p(2×2)): ZnEt₂ loses one Et after another, the first as it arrives from the gas", "what_changes": "the number of ligands already lost", "about": "These values are gathered from the members' own records, and the series may have further members that aren't given here. A pair of members is compared in the methods that have both. The methods disagree on it if two put it in opposite orders, each by more than any stated margin, and it's otherwise too close to tell if one is within that margin. Signs are counted likewise. A percentage is null where the mean size is within the margin. Agreement between methods doesn't show that they're right.", "quantities": [{"quantity": "the reaction energy, in eV", "methods_and_checks": [{"for": ["0"], "about": "Plane-wave PAW DFT on slabs in the DFT code, with no zero-point terms. A learned potential proposed the structures, r²SCAN+rVV10 converged them, and any other method is a single point on those. This sort of step missed our check against measurements. Against 2 measured activation energies of water's and methanol's sticking on Si(001), with zero-point terms added, r²SCAN+rVV10 was off by 0.45 eV on average (123% of their mean size), and too low in each. On the same structures the error was 0.27 eV (74%) in HSE06-D3(BJ), 0.33 eV (92%) in rev-vdW-DF2, 0.15 eV (40%) in RPBE. An apparent activation energy of sticking is only a rough measure of the saddle's energy from the gas. No precursor was checked. RPBE has no dispersion term, so can put a state that dispersion binds, as it does a large adsorbed molecule, far too high. The methods' agreement is therefore also counted without it."}, {"for": ["1"], "about": "Plane-wave PAW DFT on slabs in the DFT code, with no zero-point terms. A learned potential proposed the structures, r²SCAN+rVV10 converged them, and any other method is a single point on those. This sort of step hasn't been checked against measurements. Where 17 of our saddles' energies from the gas were set against experiments, mostly for small molecules on silicon and metals, r²SCAN+rVV10 was off by 0.38 eV on average (70% of their mean size), and too low in 16. On the same structures the error was 0.30 eV (55%) in rev-vdW-DF2, 0.28 eV (51%) in RPBE. RPBE has no dispersion term, so can put a state that dispersion binds, as it does a large adsorbed molecule, far too high. The methods' agreement is therefore also counted without it."}], "members": [{"member": "0", "r²SCAN+rVV10": -2.41, "HSE06-D3(BJ)": -2.53, "rev-vdW-DF2": -1.97, "RPBE": -1.09}, {"member": "1", "r²SCAN+rVV10": -0.46, "HSE06-D3(BJ)": -0.38, "rev-vdW-DF2": -0.43, "RPBE": -0.14}], "agreement": {"margin": 0.03, "all methods but RPBE": {"on_each_member's_sign": {"agree": 2, "disagree": 0}, "on_each_pair's_order": {"agree": 1, "disagree": 0}}, "all methods": {"on_each_member's_sign": {"agree": 2, "disagree": 0}, "on_each_pair's_order": {"agree": 1, "disagree": 0}}, "HSE06-D3(BJ) against r²SCAN+rVV10": {"on_each_member's_sign": {"agree": 2, "disagree": 0}, "on_each_pair's_order": {"agree": 1, "disagree": 0}, "mean_difference": -0.02, "mean_absolute_difference_as_percent_of_the_mean_size": 7.0, "mean_absolute_difference_in_changes_between_members_as_percent_of_their_mean_size": 10.3}, "rev-vdW-DF2 against r²SCAN+rVV10": {"on_each_member's_sign": {"agree": 2, "disagree": 0}, "on_each_pair's_order": {"agree": 1, "disagree": 0}, "mean_difference": 0.235, "mean_absolute_difference_as_percent_of_the_mean_size": 16.4, "mean_absolute_difference_in_changes_between_members_as_percent_of_their_mean_size": 21.0}, "RPBE against r²SCAN+rVV10": {"on_each_member's_sign": {"agree": 2, "disagree": 0}, "on_each_pair's_order": {"agree": 1, "disagree": 0}, "mean_difference": 0.82, "mean_absolute_difference_as_percent_of_the_mean_size": 57.1, "mean_absolute_difference_in_changes_between_members_as_percent_of_their_mean_size": 51.3}}}]}